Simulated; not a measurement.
{"formula": "CsUVBr6", "space_group": "P312", "property": "magnetic ground state among collinear orders", "method": {"name": "r²SCAN+U+rVV10 (U = 1 eV on V)", "program": "dft", "known_error": "On oxides and halides with a U in our tests, it told rightly whether a magnet has a net moment or is an antiferromagnet in 158 of 184, missed measured ordered moments by 0.3 μB on average, and gave an order to 10 of 11 that really have none."}, "notes": ["The moments are spins alone, and a site's is that within a sphere whose radius is about 0.4 of its atom's shortest bond.", "The values with spin–orbit coupling rest on a further run, with no atom moved and the spins started along c. All the others leave it out. A small change in an actinide's spin doesn't show that the coupling matters little.", "A partly filled 5f shell has several states in r²SCAN, and a calculation can end in one that is up to 0.1 eV per atom above the lowest, with another gap and another ranking of the magnetic orders.", "The moments on uranium are the spins alone, without the orbital moment, which opposes the spin and is usually as large or larger. The real moments on uranium, and their order, may be quite different, or they may vanish.", "r²SCAN puts the filled 5f levels of uranium too high and the empty ones too low, so the real gap may be much wider than r²SCAN's, as it was by 1.5 to 2 eV in our tests of three dioxides.", "With spin–orbit coupling a gap in r²SCAN+U+rVV10 is usually too narrow, so it needn't be nearer the real one than the gap without."], "caution": "Some of these results are doubtful; see the notes after them.", "values": {"magnetic_order": "ferromagnetic", "kind_of_order_is_decided_in_this_method": true, "net_moment_μB_per_formula_unit": 6.0, "magnetisation_T": 0.2, "site_moments_μB": {"U": 2.77, "V": 2.6}, "with_spin_orbit": {"sizes_of_spin_moments_μB": {"U": 2.66, "V": 2.6}, "net_spin_moment_μB_per_formula_unit": 5.9}, "without_it_on_the_same_k_points": {"sizes_of_spin_moments_μB": {"U": 2.77, "V": 2.6}, "net_spin_moment_μB_per_formula_unit": 6.0}, "list_of_orders": [{"order": "parallel spins", "energy_meV_per_magnetic_atom": 0}, {"order": "spins opposed in 1/3 of the U–V pairs at 4.12 Å and none of the U–U pairs at 8.10 Å", "energy_meV_per_magnetic_atom": 1.1}, {"order": "spins opposed in 1/3 of the U–V pairs at 4.12 Å and all of the U–U pairs at 8.10 Å", "energy_meV_per_magnetic_atom": 1.3}, {"order": "spins opposed in all of the U–V pairs at 4.12 Å and all of the U–U pairs at 8.10 Å", "energy_meV_per_magnetic_atom": 2.3}, {"order": "U opposed to V (spins opposed in all of the U–V pairs at 4.12 Å and none of the U–U pairs at 8.10 Å)", "energy_meV_per_magnetic_atom": 2.3}]}, "structure": {"cell": {"a": 7.129, "c": 8.099}, "sites": [["Cs", "1a", 0, 0, 0], ["U", "1d", "1/3", "2/3", 0.5], ["V", "1f", "2/3", "1/3", 0.5], ["Br", "6l", 0.3739, 0.0263, 0.3036]], "relaxed_in": "r²SCAN+U+rVV10 (U = 1 eV on V)", "starting_structure": "a calculated one from the Alexandria database"}, "ground_state": {"method": "r²SCAN+U+rVV10", "program": "dft", "energy_above_hull_meV_per_atom": 88}, "notes_on_the_results": {"notes": ["By their coarse meshes of k-points, the list's energies can be several meV off.", "This is the lowest state found from nine collinear starts. The list's distances and energies, per U or V atom, are from rougher runs with fewer k-points, on the structure relaxed from parallel spins. With the two compared states relaxed and with the full k-points, the best other state lies 1.0 meV per U or V atom higher. The list leaves out further states, from +1.7 up."]}}